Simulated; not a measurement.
{"formula": "Ta2Ni9Cu", "space_group": "P4/mmm", "property": "relaxed structure and formation energy", "method": {"name": "r²SCAN", "program": "dft", "known_error": "On magnetic metals in our tests, it missed measured formation enthalpies by 0.08 eV per atom and volumes by 2% on average. Its competing phases and elements may have used any of our builds. Put on one zero, their energies agreed within 0.13 meV per atom in nine of ten, but about one magnetic run in fifty ended in another state."}, "notes": ["A learned potential took the relaxation's first steps, and DFT finished it. No distortion of lower symmetry was looked for, except any that an order of spins or orbitals brings, so the crystal may be unstable against one.", "The values with spin–orbit coupling rest on a further run, with no atom moved and the spins started along c. All the others leave it out.", "The hull is built from a list of measured and predicted phases of these elements, in the same method. Most of those were relaxed by a learned potential and then loosely by DFT, which in a few left the potential's cell as it was.", "In our tests the cohesive energies of 22 transition metals missed by 0.4 eV per atom on average, and a compound carries its elements' errors in proportion.", "The states at the Fermi level are averaged over about 0.1 eV.", "A label such as Ni1 counts that element's sites, in the structure's order.", "The formation energy is relative to bcc Ta, ferromagnetic fcc Ni and fcc Cu.", "Our list of phases has no other structure of this formula, so none was compared."], "caution": "Some of these results are doubtful; see the notes after them.", "values": {"formation_energy_eV_per_atom": -0.213, "energy_above_hull_meV_per_atom": 14, "cohesive_energy_eV_per_atom": 5.35, "band_gap_eV": 0.0, "states_at_fermi_level_per_eV_per_atom": 0.44, "unenhanced_sommerfeld_coefficient_mJ_per_K2_per_mol_of_atoms": 1.05, "density_g_per_cm3": 11.41, "volume_Å3_per_atom": 11.56, "magnetic_order": "ferromagnetic", "kind_of_order_is_decided_in_this_method": false, "net_moment_μB_per_formula_unit": 0.44, "formation_energy_with_spin_orbit_eV_per_atom": -0.217, "band_gap_with_spin_orbit_eV": 0.0, "states_at_fermi_level_with_spin_orbit_per_eV_per_atom": 0.45, "dimensions_of_bonding": 3, "is_polar": false, "nearest_neighbours_Å": {"Ta–Ni": 2.49, "Ni–Cu": 2.5, "Ni–Ni": 2.5}, "neighbours": {"Ta": "12 Ni (4 at 2.49, 4 at 2.55 and 4 at 2.61 Å) [cuboctahedron]", "Ni1": "8 Ni at 2.50 Å and 4 Cu at 2.55 Å [cuboctahedron]", "Ni2": "8 Ni (4 at 2.54 and 4 at 2.55 Å) and 4 Ta at 2.61 Å [cuboctahedron]", "Ni3": "8 Ni (4 at 2.54 and 4 at 2.56 Å) and 4 Ta at 2.55 Å [cuboctahedron]", "Ni4": "2 Ta at 2.49 Å, 8 Ni (2 at 2.50, 4 at 2.55 and 2 at 2.56 Å) and 2 Cu at 2.50 Å [cuboctahedron]", "Cu": "12 Ni (8 at 2.50 and 4 at 2.55 Å) [cuboctahedron]"}, "shortest_distances_of_other_pairs_Å": {"Ta–Cu": 3.45, "Ta–Ta": 3.61, "Cu–Cu": 3.61}, "lowest_mixture_of_other_formulas": [{"formula": "TaNi3", "space_group": "I4/mmm", "share_of_atoms": 0.667, "formation_energy_eV_per_atom": -0.341, "structure_is_from": "the Materials Project"}, {"formula": "Ni", "share_of_atoms": 0.25}, {"formula": "Cu", "share_of_atoms": 0.083}], "energy_above_that_mixture_meV_per_atom": 14}, "structure": {"cell": {"a": 3.605, "c": 10.676}, "sites": [["Ta", "2g", 0, 0, 0.3228], ["Ni", "1c", 0.5, 0.5, 0], ["Ni", "2e", 0, 0.5, 0.5], ["Ni", "2h", 0.5, 0.5, 0.3325], ["Ni", "4i", 0, 0.5, 0.1617], ["Cu", "1a", 0, 0, 0]], "relaxed_in": "r²SCAN", "before_relaxation": {"source": "a calculated one from the Alexandria database", "space_group": "P4/mmm", "cell": {"a": 3.644, "c": 10.822}, "sites": [["Ta", "2g", 0, 0, 0.3231], ["Ni", "1c", 0.5, 0.5, 0], ["Ni", "2e", 0, 0.5, 0.5], ["Ni", "2h", 0.5, 0.5, 0.333], ["Ni", "4i", 0, 0.5, 0.1626], ["Cu", "1a", 0, 0, 0]]}}, "notes_on_the_results": {"notes": ["Another state ties with parallel spins, which are shown by convention.", "The relaxed crystal is itself among the listed phases, one from Alexandria.", "The magnetic order is undecided, since the lowest states are too close to rank with confidence. DFT often gives a metal weak moments that the real one lacks, so this one's may not be real."]}, "run_times": {"relaxation_and_ground_state": ["The learned potential PET-OMat, first guess at the structure, which DFT may not use (12 atoms): 8 s on 4 vCPUs (Intel Xeon).", "r²SCAN single point, 13 runs: from 12 s (12 atoms, 256 k-points, light settings) to 4.6 min (24 atoms, 128 k-points, spin-polarised, light settings) on 4 vCPUs, summing to 18 min.", "r²SCAN relaxation (12 atoms, 256 k-points, 5 steps): 29 s on 4 vCPUs (Intel Xeon Platinum 8375C).", "r²SCAN single point with band energies (12 atoms, 600 k-points, bands at 170 k-points, spin-polarised): 28 s on 16 vCPUs (Intel Xeon).", "r²SCAN single point with density of states (12 atoms, 128 k-points, 1,024-point k-mesh for the density of states, spin-polarised): 27 s on 4 vCPUs (AMD EPYC 9R45).", "r²SCAN+SOC single point with density of states (12 atoms, 128 k-points, 1,024-point k-mesh for the density of states): 50 s on 16 vCPUs (Intel Xeon).", "Together these used 96 vCPU-minutes."]}}